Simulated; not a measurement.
{"formula": "Ba3Sr7In4", "space_group": "C2/m", "property": "electric field gradients and quadrupole couplings", "method": {"name": "r²SCAN", "program": "dft", "known_error": "In our tests on 74 crystals, none a known magnet or with a U, 83 quadrupole couplings lay typically 10% from the measured ones, but small ones can be far off, and in four salts with nearly degenerate d orbitals Fe's Mössbauer splittings were mostly 1.6 to 3 times too large."}, "notes": ["The gradients are for atoms at rest. Vzz is the tensor's principal value of largest size. A coupling is the size of eQVzz/h, for the isotope's tabulated quadrupole moment Q (Stone, IAEA, INDC(NDS)-0833, 2021). A site's number counts its element's sites in the structure's order.", "Spin–orbit coupling is left out, which can move the gradients at and beside In. In our tests it moved some heavy elements' by next to nothing, and Bi's in Bi₂Se₃ by over half."], "caution": "Some of these results are doubtful; see the notes after them.", "structure": {"cell": {"a": 19.72, "b": 5.891, "c": 13.803, "beta": 129.49}, "sites": [["Ba", "2a", 0, 0, 0], ["Ba", "4i", 0.3052, 0, 0.2709], ["Sr", "2c", 0, 0, 0.5], ["Sr", "4i", 0.1725, 0, 0.3974], ["Sr", "4i", 0.3114, 0, 0.9729], ["Sr", "4i", 0.4737, 0, 0.6987], ["In", "4i", 0.0897, 0, 0.8232], ["In", "4i", 0.3069, 0, 0.7206]], "relaxed_in": "r²SCAN", "starting_structure": "a calculated one from the Alexandria database"}, "values": {"sites": {"Ba1": {"Vzz_1e21_V_per_m2": -7.25, "asymmetry": 0.23, "isotope": "137Ba", "quadrupole_coupling_size_MHz": 41.4, "highest_NQR_line_MHz": 20.9}, "Ba2": {"Vzz_1e21_V_per_m2": 8.17, "asymmetry": 0.46, "isotope": "137Ba", "quadrupole_coupling_size_MHz": 46.6, "highest_NQR_line_MHz": 24.1}, "Sr1": {"Vzz_1e21_V_per_m2": -7.53, "asymmetry": 0.03, "isotope": "87Sr", "quadrupole_coupling_size_MHz": 55.5, "highest_NQR_line_MHz": 9.25}, "Sr2": {"Vzz_1e21_V_per_m2": 3.28, "asymmetry": 0.94, "isotope": "87Sr", "quadrupole_coupling_size_MHz": 24.2, "highest_NQR_line_MHz": 3.72}, "Sr3": {"Vzz_1e21_V_per_m2": -1.66, "asymmetry": 0.44, "isotope": "87Sr", "quadrupole_coupling_size_MHz": 12.3, "highest_NQR_line_MHz": 2.01}, "Sr4": {"Vzz_1e21_V_per_m2": 4.8, "asymmetry": 0.22, "isotope": "87Sr", "quadrupole_coupling_size_MHz": 35.4, "highest_NQR_line_MHz": 5.88}, "In1": {"Vzz_1e21_V_per_m2": 4.85, "asymmetry": 0.74, "Vzz_axis": "along c", "isotope": "115In", "quadrupole_coupling_size_MHz": 90.5, "highest_NQR_line_MHz": 14.4}, "In2": {"Vzz_1e21_V_per_m2": 10.8, "asymmetry": 0.07, "Vzz_axis": "at 90° to its shortest bond (to Sr)", "isotope": "115In", "quadrupole_coupling_size_MHz": 202, "highest_NQR_line_MHz": 33.6}}}, "ground_state": {"method": "r²SCAN", "program": "dft", "energy_above_hull_meV_per_atom": 56, "magnetic_order": "ferromagnetic", "kind_of_order_is_decided_in_this_method": false}, "notes_on_the_results": {"notes": ["The run for the nuclei lost most of the crystal's weak moments, so its values aren't those of the magnetic state.", "By Löwdin's projections, In1's p orbital along the axis of Vzz holds 0.87 electrons, and the two across it 0.93 each on average; In2's p orbital along the axis of Vzz holds 0.79 electrons, and the two across it 0.91 each on average. These counts move charge from anions to cations, so they compare only between sites with like neighbours, and to about 0.03 electron. In our tests an imbalance of under 0.2 electron followed the gradient poorly.", "At Ba1, Ba2, Sr1, Sr2, Sr3 and Sr4, a coarser mesh of k-points may change the gradient by up to a quarter, or by 0.04 × 10²¹ V/m² where it is small.", "Where the asymmetry is near 1, Vzz's sign and axis say little.", "The remaining notes are on the crystal's structure and ground state.", "The magnetic order is undecided, since a rougher run with opposed spins, which are slight within the atomic spheres, ended near or below parallel spins and wasn't followed up. DFT often gives a metal weak moments that the real one lacks, so this one's may not be real."]}, "run_times": {"this_property": ["r²SCAN single point with electric field gradients, 2 runs (14 atoms, spin-polarised): 2.4 min (160 k-points) and 7.0 min (375 k-points) on 16 vCPUs (AMD EPYC).", "r²SCAN single point, 2 runs (14 atoms, 160 k-points, spin-polarised): 3.4 min each on 16 vCPUs (AMD EPYC).", "Together these used 4.3 vCPU-hours."]}}